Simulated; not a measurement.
{"formula": "PbIBr", "space_group": "Pnma", "property": "point defect", "of": {"defect": "interstitial H"}, "method": {"name": "DD-RSH-CAM supercell at one k-point, with the atoms held where r²SCAN+rVV10 left them after a search in PBEsol, and corrected for its size", "program": "VASP 6.6.1, with our DFT code for the band gap and the permittivities, and pydefect 0.10.1 for the correction", "known_error": "Hydrogen's levels were 0.13 eV from measured ones on average in eight semiconductors, though in wide gaps it came out deep where a shallow state is also seen."}, "notes": ["Charges from +1 to −1 were calculated, in a supercell of 48 atoms whose images lie 12.4 Å apart. There, at one mean-value k-point, away from Γ, VASP relaxed eleven defect structures with PBEsol, and then, with r²SCAN+rVV10, the best at each charge that the defect held. A relaxation stops, often at its first step in the second functional, once it is predicted to gain under 4 meV more in the first or 8 meV in the second, and that gain is counted. One that runs out of steps may have up to 50 meV left. The size correction (after Kumagai and Oba) uses a static permittivity of 22 to 60 by axis.", "Only its likeliest places were calculated, so a lower one may have been missed. Only the nearest neighbours are listed, so longer bonds may be left out.", "The remaining notes are on the crystal's structure and ground state.", "Without spin–orbit coupling, the gap in r²SCAN+rVV10 of a halide of Tl or Pb is typically about 10% too narrow.", "With spin–orbit coupling a gap in r²SCAN+rVV10 is usually too narrow, so it needn't be nearer the real one than the gap without."], "values": {"host_band_gap_eV": 3.62, "stable_charges": [1, -1], "transition_levels": [{"charges": "+1/-1", "above_valence_band_eV": 2.33, "below_conduction_band_eV": 1.3}]}, "structure": {"cell": {"a": 8.664, "b": 4.443, "c": 10.485}, "sites": [["Pb", "4c", 0.1639, 0.25, 0.1546], ["I", "4c", 0.0004, 0.25, 0.6708], ["Br", "4c", 0.3428, 0.25, 0.4464]], "relaxed_in": "r²SCAN+rVV10", "starting_structure": "a calculated one from the Materials Project"}, "ground_state": {"method": "r²SCAN+rVV10", "program": "our DFT code", "energy_above_hull_meV_per_atom": 0, "magnetic_order": "none"}, "notes_on_the_results": {"notes": ["VASP then ran DD-RSH-CAM on three of the defect's structures and on the perfect cell, with the atoms held. Those are the states that were stable in r²SCAN or might become so, and the hybrid hasn't tested any other charge. The valence-band top is the perfect cell's highest level, moved by r²SCAN's step from its k-point to the true top, and the gap of 3.6 eV is DD-RSH-CAM's by our DFT code. These values leave out spin–orbit coupling, which narrows the ground state's gap by 0.75 eV. DD-RSH-CAM's share of exact exchange falls from 100% at short range to 16% at long range, which is the inverse of the crystal's electronic permittivity, and is half way between at 0.4 Å.", "As the Fermi level rises through the gap, the defect's charge goes from +1 to −1. (+1/−1) lies 2.33 eV above the valence-band top and 1.30 eV below the conduction-band bottom. It takes more than one electron at once (negative U), and there the charge 0 lies 0.76 eV higher.", "Counting from the valence-band top, the study from r²SCAN+rVV10's energies, in HSE06's gap of 3.3 eV, has (+1/−1) at 1.99 eV. That puts (+1/−1) 1.27 eV below HSE06's conduction-band bottom.", "At a charge of +1, it has 2 Br at 1.63 to 1.76 Å. At a charge of −1, it has 2 Pb at 1.98 to 2.02 Å."]}, "run_times": {"this_property": ["Our DFT code, r²SCAN DFPT permittivity and Born charges with their ground state (12 atoms, 40 k-points, further k-points of its own for the field's response): 29 s on 4 vCPUs (AMD EPYC 9R05).", "Our DFT code, RPA@r²SCAN dielectric matrix at one q-point with its ground state (12 atoms, 2 k-points, 1,684 empty bands, 150 eV screening cutoff): 35 s on 16 vCPUs (AMD EPYC).", "Our DFT code, DD-RSH-CAM single point (12 atoms, 45 k-points): 82 s on 16 vCPUs (AMD EPYC).", "Our DFT code, DD-RSH-CAM's screened stand-in single point with band energies (12 atoms, 45 k-points, bands at 8 k-points): 5.8 min on 16 vCPUs (Intel Xeon).", "Our DFT code, r²SCAN single point, 2 runs (12 atoms): 7 s (45 k-points) and 16 s (108 k-points) on 4 vCPUs (AMD EPYC).", "Our DFT code, r²SCAN single point with band energies, 3 runs (12 atoms): from 15 s (45 k-points, bands at 64 k-points) to 43 s (72 k-points, bands at 4 k-points) on 4 vCPUs, summing to 81 s.", "Our DFT code, r²SCAN single point with band energies (12 atoms, 45 k-points, bands at 27 k-points): 3 s on one H100 GPU.", "Our DFT code, HSE06 single point with band energies (12 atoms, 45 k-points, bands at 7 k-points): 3.0 min on 16 vCPUs (Intel Xeon).", "Our DFT code, r²SCAN DFPT Γ-point phonons, permittivity and Born charges with their ground state (12 atoms, 45 k-points, 84-point k-mesh for the density and further k-points of its own for the field's response): 6 s on one H100 GPU.", "Our DFT code, r²SCAN DFPT Γ-point phonons with their ground state (12 atoms, 96 k-points): 46 s on 16 vCPUs (AMD EPYC).", "pydefect, finite-size charge corrections, 13 runs: 2 to 3 s each on 4 vCPUs, summing to 32 s.", "Its runs, timed or not, include those on the perfect crystal, and the semilocal search for the defect's structures."]}}